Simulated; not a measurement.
{"formula": "AgMg2AlTe4", "space_group": "I-42m", "property": "electronic permittivity and Born charges", "method": {"name": "HSE06 perturbation theory, with the ions held, on the structure from r²SCAN+rVV10", "program": "dft", "known_error": "In our tests of HSE06 on 19 crystals without moments, the electronic permittivity was typically 2% from the measured one, and at worst 35% too low."}, "notes": ["Those differ slightly, which adds to the error of any difference between the runs, and can by itself fail a check.", "The indices and the reflectance, at normal incidence, hold well below the gap and above the vibrations, and the polarisability is by Clausius and Mossotti's relation. A single permittivity is a mean over directions, and the single index and the reflectance follow from the mean electronic permittivity. The principal indices are listed lowest first, and the birefringence is their spread.", "Tensors have x along a and y in the plane of a and b, and a Born tensor is that of the atom at its site's listed position, with a row for each direction of the field.", "The structure's stability wasn't tested in HSE06.", "The values leave out spin–orbit coupling.", "The remaining notes are on the crystal's structure and ground state.", "r²SCAN+rVV10 puts Cu's and Ag's filled d levels too high, so such a compound's gap is typically 0.6 to 1.1 eV too narrow, and can close.", "With spin–orbit coupling a gap in r²SCAN+rVV10 is usually too narrow, so it needn't be nearer the real one than the gap without."], "caution": "Some of these results are doubtful; see the notes after them.", "structure": {"cell": {"a": 6.402, "c": 12.414}, "sites": [["Ag", "2a", 0, 0, 0], ["Mg", "4d", 0, 0.5, 0.25], ["Al", "2b", 0, 0, 0.5], ["Te", "8i", 0.2378, 0.2378, 0.3794]], "relaxed_in": "r²SCAN+rVV10", "starting_structure": "a calculated one from the Alexandria database"}, "values": {"electronic_permittivity": 5.91, "refractive_index": 2.43, "principal_refractive_indices": [2.405, 2.445, 2.445], "birefringence": 0.04, "reflectance_below_the_gap": 0.174, "electronic_polarisability_Å3_per_formula_unit": 37.7, "electronic_permittivity_tensor": [[5.98, 0, 0], [0, 5.98, 0], [0, 0, 5.79]], "born_charges_e": [{"site": "Ag", "mean": 1.06, "tensor": [[1.19, 0, 0], [0, 1.19, 0], [0, 0, 0.8]]}, {"site": "Mg", "mean": 1.96, "tensor": [[1.89, 0.15, 0], [-0.15, 1.89, 0], [0, 0, 2.11]]}, {"site": "Al", "mean": 2.39, "tensor": [[2.45, 0, 0], [0, 2.45, 0], [0, 0, 2.29]]}, {"site": "Te", "mean": -1.84, "tensor": [[-1.85, -0.05, 0.32], [-0.05, -1.85, 0.32], [0.21, 0.21, -1.83]]}]}, "ground_state": {"method": "r²SCAN+rVV10", "program": "dft", "energy_above_hull_meV_per_atom": 6, "magnetic_order": "none"}, "notes_on_the_results": {"notes": ["The field's k-mesh was a little too coarse. So HSE06's response is corrected by two thirds of the change that r²SCAN shows from that mesh to a converged one, since HSE06's electronic permittivity changed by about that share in our tests. Uncorrected, the mean electronic permittivity is 5.85."]}, "run_times": {"this_property": ["HSE06 single point (8 atoms, 16 k-points): 16 s on 16 vCPUs (AMD EPYC).", "HSE06 DFPT permittivity and Born charges with their ground state (8 atoms, 16 k-points): 5.9 min on 16 vCPUs (AMD EPYC).", "HSE06 DFPT permittivity and Born charges with their ground state (8 atoms, 75 k-points): 11 min on 32 vCPUs (AMD EPYC).", "r²SCAN DFPT permittivity and Born charges with their ground state (8 atoms, 16 k-points): 54 s on 4 vCPUs (AMD EPYC).", "r²SCAN DFPT permittivity and Born charges with their ground state (8 atoms, 75 k-points): 67 s on 16 vCPUs (AMD EPYC).", "r²SCAN DFPT permittivity and Born charges with their ground state (8 atoms, 75 k-points, 7×7×7 k-mesh for the density and further k-points of its own for the field's response): 48 s on 16 vCPUs (AMD EPYC).", "Together these used 8.3 vCPU-hours."]}}